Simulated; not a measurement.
{"formula": "BiMnSbO6", "space_group": "P-31c", "property": "altermagnetism and spin splitting", "method": {"name": "r²SCAN+U (U = 1.7 eV on Mn)", "program": "dft", "known_error": "Its classing of a given order agreed with a second analysis for all 137 antiferromagnets in our tests, so it is as sure as the calculated order and structure."}, "notes": ["These values belong to the calculated collinear order, which may well not be the real one, and another order would have others.", "The values leave out spin–orbit coupling.", "The remaining notes are on the crystal's structure and ground state.", "In our tests on oxides, the gap in r²SCAN with a U missed measured ones by 0.5 eV on average, and was about as often too wide as too narrow.", "With spin–orbit coupling a gap in r²SCAN+U is usually too narrow, so it needn't be nearer the real one than the gap without.", "r²SCAN+U can choose the wrong magnetic order, or give one to a crystal that really has none."], "caution": "The crystal's structure or ground state is in some doubt; see the notes after the results.", "structure": {"cell": {"a": 5.138, "c": 9.971}, "sites": [["Bi", "2b", 0, 0, 0], ["Mn", "2c", "1/3", "2/3", 0.25], ["Sb", "2d", "2/3", "1/3", 0.25], ["O", "12i", 0.0112, 0.3765, 0.1426]], "relaxed_in": "r²SCAN+U (U = 1.7 eV on Mn)", "starting_structure": "a guess, made by putting other elements into another crystal's structure, and relaxing or resizing it with learned potentials"}, "values": {"is_altermagnet": false, "largest_spin_moment_within_a_sphere_μB": 2.63}, "ground_state": {"method": "r²SCAN+U", "program": "dft", "energy_above_hull_meV_per_atom": 0, "magnetic_order": "antiferromagnetic"}, "notes_on_the_results": {"notes": ["In the calculated order, spins are opposed in 2/3 of the Mn–Mn pairs at 5.14 Å and in 2/3 at 5.80 Å. The real crystal's pattern can be another.", "It isn't an altermagnet, since a translation takes one spin's atoms to the other's, which makes the two spins' bands the same at every k-point. None of the orders that were searched is one.", "The remaining notes are on the crystal's structure and ground state.", "The ground state's band edges weren't searched for again with spin–orbit coupling, so its gap with that may be too wide."]}}